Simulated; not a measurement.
{"formula": "V3O5F3", "space_group": "Cc", "property": "orbital make-up of the electronic states", "method": {"name": "r²SCAN+U (U = 1 eV on V), with Löwdin's projections of the states", "program": "our DFT code", "known_error": "In our tests on eleven compounds of Cr to Ni, VASP's U, which acts on other orbitals than our DFT code's, gave the d states 1 to 9 points more of the valence edge, in one made the lowest empty state another band's, and moved the d states' centre up by up to 0.4 eV and the anion's p down by up to 0.6 in the five where those were compared, while another choice of orbitals often changes a share by 10 to 60% of itself."}, "notes": ["Our DFT code projects the states on free atoms' orbitals, made orthogonal by Löwdin's method, and our own script averages over energy, so counts and shares are approximate.", "A shell's centre is the mean energy of the middle 80% of its filled states, over all its element's atoms, and its marks are the means around their 10% and 90% points. Its count includes its share of the bonds, so a formally empty shell has one too.", "What a shell has below the lowest energy that is counted, as in the 2s bands of N, O and F, is left out, so its count can be short.", "Energies are from the valence-band top, and states are counted down to −12 eV. A shell may have gaps between its marks, so its centre is a mean and needn't be a level. Weight in a distant band can pull a mark far out, and the centre too.", "The U lowers the filled states of the shell that it acts on and raises the empty ones, so these figures depend on its size.", "The shares of the highest filled and the lowest empty state are means over any states that are degenerate with them. Those within 0.3 eV can differ, since a flatter band nearby can outweigh that state.", "The rest of the states lies in shells that aren't named, such as most elements' outer s, or in no orbital, as between the atoms. Most metals' empty p shells aren't projected on, so their neighbours' counts and shares take in part of that weight.", "The remaining notes are on the crystal's structure and ground state.", "r²SCAN+U can choose the wrong magnetic order, or give one to a crystal that really has none.", "A U can give moments to a compound with one d electron that really has none, as it does the metal SrVO₃, and VO₂, whose ions really pair."], "caution": "The crystal's structure or ground state is in some doubt; see the notes after the results.", "values": {"filled_shells": {"V 3d": {"electrons_per_atom": 2.9, "centre_eV": -4.24, "lower_mark_eV": -6.4, "upper_mark_eV": -0.5}, "O 2p": {"electrons_per_atom": 4.7, "centre_eV": -3.94, "lower_mark_eV": -6.1, "upper_mark_eV": -2.0}, "F 2p": {"electrons_per_atom": 5.6, "centre_eV": -4.96, "lower_mark_eV": -6.5, "upper_mark_eV": -3.1}}, "shares_within_0.3_eV_of_the_valence_band_top_percent": {"V 3d": 66, "O 2p": 28, "F 2p": 5, "the rest": 2}, "shares_within_0.3_eV_of_the_conduction_band_bottom_percent": {"V 3d": 86, "O 2p": 9, "F 2p": 3, "the rest": 2}, "shares_of_the_highest_filled_state_percent": {"V 3d": 65, "O 2p": 29, "F 2p": 5, "the rest": 2}, "shares_of_the_lowest_empty_state_percent": {"V 3d": 91, "O 2p": 5, "F 2p": 2, "the rest": 2}, "other_spins_edge_below_the_valence_band_top_eV": 1.72, "other_spins_edge_above_the_conduction_band_bottom_eV": 0.66, "top_and_bottom_have_opposite_spins": false}, "structure": {"cell": {"a": 8.929, "b": 11.259, "c": 4.896, "beta": 90.89}, "sites": [["V", "4a", 0, 0.0711, 0], ["V", "4a", 0.0096, 0.4044, 0.5169], ["V", "4a", 0.2591, 0.1656, 0.5048], ["O", "4a", 0.1326, 0.0645, 0.6372], ["O", "4a", 0.1361, 0.3035, 0.6058], ["O", "4a", 0.3872, 0.1706, 0.8126], ["O", "4a", 0.3974, 0.073, 0.3171], ["O", "4a", 0.4019, 0.4527, 0.7761], ["F", "4a", 0.1177, 0.46, 0.2017], ["F", "4a", 0.1458, 0.1793, 0.151], ["F", "4a", 0.3854, 0.3032, 0.35]], "relaxed_in": "r²SCAN+U (U = 1 eV on V)", "starting_structure": "a calculated one from the Materials Project"}, "ground_state": {"method": "r²SCAN+U", "program": "our DFT code", "energy_above_hull_meV_per_atom": 60, "magnetic_order": "ferromagnetic", "kind_of_order_is_decided_in_this_method": false}, "notes_on_the_results": {"notes": ["The remaining notes are on the crystal's structure and ground state.", "Another structure of this formula, one from Alexandria in space group Cc too but with its atoms arranged differently, lies 13 meV per atom below the crystal.", "The magnetic order is undecided, since the lowest states are too close to rank with confidence.", "The gap depends on the order: in r²SCAN+U and on the same k-points, another state, with opposed spins and no net moment, has a gap that is 0.15 eV wider.", "The electrons with a U may settle in several states, and this is the lowest that a search found in this cell."]}, "run_times": {"this_property": ["Our DFT code, r²SCAN+U single point with density of states (22 atoms, 150 k-points, 768-point k-mesh for the density of states, spin-polarised): 3.5 min on 16 vCPUs (AMD EPYC)."]}}